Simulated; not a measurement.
{"formula": "MnNiCuGa", "space_group": "F-43m", "property": "orbital make-up of the electronic states", "method": {"name": "r²SCAN, with Löwdin's projections of the states", "program": "our DFT code", "known_error": "In our tests on 61 crystals, our DFT code and VASP agreed within 0.05 eV on a centre and 1 point on a share nine times in ten, but another choice of orbitals often changes a share by 10 to 60% of itself, and typically moves a centre by 0.1 eV, or by 0.3 for an early metal's d and 0.7 for a metal's p."}, "notes": ["Our DFT code projects the states on free atoms' orbitals, made orthogonal by Löwdin's method, and our own script averages over energy, so counts and shares are approximate.", "A shell's centre is the mean energy of the middle 80% of its filled states, over all its element's atoms, and its marks are the means around their 10% and 90% points. Its count includes its share of the bonds, so a formally empty shell has one too.", "Energies are from the Fermi level, and states are counted down to −12 eV, or −17 for Ga 4s and Ga 4p. A shell may have gaps between its marks, so its centre is a mean and needn't be a level. Weight in a distant band can pull a mark far out, and the centre too.", "Densities of states are of both spins, and are converged to about 5%, except beside narrow peaks and in dips. Those at the Fermi level are averaged over about 0.1 eV, so beside a steep edge they take in its tail.", "The rest of the states lies in shells that aren't named, such as most elements' outer s, or in no orbital, as between the atoms. Most metals' empty p shells aren't projected on, so their neighbours' counts and shares take in part of that weight.", "The remaining notes are on the crystal's structure and ground state.", "r²SCAN can give a metal moments that are too large, or that the real one lacks, and can choose the wrong order."], "structure": {"cell": {"a": 5.827}, "sites": [["Mn", "4a", 0, 0, 0], ["Ni", "4b", 0.5, 0.5, 0.5], ["Cu", "4c", 0.25, 0.25, 0.25], ["Ga", "4d", 0.75, 0.75, 0.75]], "relaxed_in": "r²SCAN", "starting_structure": "a calculated one from the Open Quantum Materials Database"}, "values": {"filled_shells": {"Mn 3d": {"electrons_per_atom": 5.7, "centre_eV": -3.1, "lower_mark_eV": -4.9, "upper_mark_eV": -1.1}, "Ni 3d": {"electrons_per_atom": 8.9, "centre_eV": -1.86, "lower_mark_eV": -3.7, "upper_mark_eV": -0.8}, "Cu 3d": {"electrons_per_atom": 9.7, "centre_eV": -3.23, "lower_mark_eV": -4.3, "upper_mark_eV": -1.7}, "Ga 4s": {"electrons_per_atom": 1.3, "centre_eV": -7.46, "lower_mark_eV": -9.5, "upper_mark_eV": -2.7}, "Ga 4p": {"electrons_per_atom": 2.9, "centre_eV": -3.78, "lower_mark_eV": -6.6, "upper_mark_eV": -0.8}}, "states_at_the_fermi_level_per_eV_per_atom": 0.37, "mean_states_per_eV_per_atom_in_ranges_from_the_fermi_level": {"−1.5 to 0 eV": 1.0, "−0.3 to 0 eV": 0.44, "0 to 0.3 eV": 0.34, "0 to 1.5 eV": 0.49}, "shares_at_the_fermi_level_percent": {"Ni 3d": 31, "Mn 3d": 27, "Ga 4p": 20, "Cu 3d": 6, "Ga 4s": 3, "the rest": 13}, "states_at_the_fermi_level_per_eV_per_atom_of_its_element": {"Mn 3d": 0.41, "Ni 3d": 0.46, "Cu 3d": 0.093, "Ga 4s": 0.045, "Ga 4p": 0.3}}, "ground_state": {"method": "r²SCAN", "program": "our DFT code", "energy_above_hull_meV_per_atom": 93, "magnetic_order": "ferromagnetic"}, "notes_on_the_results": {"notes": ["Within 1.5 eV of the Fermi level the density of states, per eV and atom and averaged over about 0.1 eV, is highest (3.46) at −1.45 eV. It stays above half of that from −1.63 to −1.32 eV, which reaches beyond those 1.5 eV. Within 1.5 eV of the Fermi level it is lowest (0.33) at +0.20 eV."]}, "run_times": {"this_property": ["Our DFT code, r²SCAN single point with density of states (4 atoms, 11×11×11 k-mesh, 20×20×20 k-mesh for the density of states, spin-polarised): 1.7 min on 4 vCPUs (Intel Xeon)."]}}